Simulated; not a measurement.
{"formula": "Zn3Se2S", "space_group": "Cc", "property": "point defect", "of": {"defect": "N on Se's site", "site": ["Se", "4a", 0.3817, 0.084, 0.1335]}, "method": {"name": "r²SCAN supercell at one k-point, searched from several starting structures in PBEsol, corrected for its size, and set against HSE06's band edges", "program": "VASP 6.6.1, with our DFT code for the band edges and the permittivity, and pydefect 0.10.1 for the correction", "known_error": "Twenty-four acceptors' levels were 0.26 eV from measured ones on average, and mostly too deep; formation energies were 0.5 eV off for Schottky and Frenkel pairs, nearly all in halides, and a like calculation of neutral oxygen vacancies was 0.8 eV off."}, "notes": ["N₂ is taken as no richer than at 1000 K and 1 bar, and all else is at 0 K.", "The remaining notes are on the crystal's structure and ground state.", "The gap in r²SCAN is typically 20 to 30% too narrow, by our tests."], "caution": "Some of these results are doubtful; see the notes after them.", "values": {"host_band_gap_eV": 2.67, "stable_charges": [0, -1], "transition_levels": [{"charges": "0/-1", "above_valence_band_eV": 0.09, "below_conduction_band_eV": 2.59, "kind": "shallow acceptor"}], "formation_energy_with_fermi_level_at_valence_band_top_eV": {"+1": 3.48, "0": 2.92, "-1": 3.0}, "formation_energy_with_fermi_level_in_mid_gap_eV": 1.67, "growth_for_these_energies": {"favours_the_defect": "most", "chemical_potentials_from_elements_at_0_K_eV": {"N": -1.03, "Se": -1.7}, "in_equilibrium_with": ["the phases into which the crystal would decompose, in its place", "N₂ gas at 1000 K and 1 bar", "elemental Zn", "solid ZnSe from the Materials Project"]}}, "structure": {"cell": {"a": 6.825, "b": 11.823, "c": 6.822, "beta": 109.44}, "sites": [["Zn", "4a", 0, 0.0775, 0], ["Zn", "4a", 0.0034, 0.2432, 0.513], ["Zn", "4a", 0.0186, 0.4165, 0.0135], ["Se", "4a", 0.3817, 0.084, 0.1335], ["Se", "4a", 0.3826, 0.2521, 0.6334], ["S", "4a", 0.3823, 0.4187, 0.1342]], "relaxed_in": "r²SCAN", "starting_structure": "a calculated one from the Alexandria database"}, "ground_state": {"method": "r²SCAN", "program": "our DFT code", "energy_above_hull_meV_per_atom": 5, "magnetic_order": "none"}, "notes_on_the_results": {"notes": ["Charges from +1 to −1 were calculated, in a supercell of 48 atoms whose images lie 10.4 Å apart. There, at one mean-value k-point, away from Γ, VASP relaxed eleven defect structures with PBEsol, and then, with r²SCAN, the best at each charge that the defect held. A relaxation stops, often at its first step in the second functional, once it is predicted to gain under 4 meV more in the first or 8 meV in the second, and that gain is counted. One that runs out of steps may have up to 50 meV left. The size correction (after Kumagai and Oba) uses a static permittivity of 9.2. Of two sites it is on the one that is lowest at a charge of −1, by 0.00 eV in PBEsol. Its other charges were started only there, and on another site its levels may differ.", "Aligned by the mean electrostatic potential, HSE06's valence-band top lies 0.36 eV below r²SCAN's, and its conduction-band bottom 0.21 eV above r²SCAN's, whose gap is 2.10 eV with the supercell's settings. Unless it is said below, a deep level stays put while those edges move, so its depth changes by that edge's shift.", "The level (0/−1) is shallow: no deeper state of its hole was found by a search that began in PBEsol, and a hydrogen-like model with a calculated band mass of 0.54 free-electron masses binds it by roughly 0.086 eV. No positive state was found to be stable in the gap (though the crossing (+1/−1) lies only 0.24 eV inside the valence band).", "At a charge of −1, it has 4 Zn at 1.97 Å, where Se had 4 Zn at 2.45 Å.", "At a charge of +1 it or the atoms near it can rearrange, but the best such structure that was found misses being stable by 0.56 eV where it comes nearest: it has 4 Zn at 1.93 to 1.96 Å, where Se had 4 Zn at 2.45 Å, and lies 0.3 Å off the site, and 2 S atoms have moved 0.9 to 1.1 Å towards the defect's site, and two S have formed a bond of 2.14 Å.", "These energies put the crystal 5 meV per atom above its competing phases of other formulas, which is within the functional's error, so it is taken as level with them, which narrows the chemical potentials' range or fixes them.", "Only the nearest neighbours are listed, so longer bonds may be left out. HSE06 often makes so wide a gap too narrow, by a few tenths of an eV or, in the widest, by over 2 eV, so levels may lie further from one edge or both than is given, and one just inside the true gap may be missed. The edges' error also passes into the formation energies of charged states, and of those with a shallow or localised carrier."]}, "run_times": {"this_property": ["Our DFT code, r²SCAN single point (12 atoms, 36 k-points): 8 s on 4 vCPUs (AMD EPYC 9R45).", "Our DFT code, HSE06 single point with band energies (12 atoms, 36 k-points, bands at 1 k-point): 87 s on 16 vCPUs (AMD EPYC).", "Our DFT code, r²SCAN single point with band energies (12 atoms, 80 k-points, bands at 4 k-points): 19 s on 4 vCPUs (Intel Xeon).", "Our DFT code, r²SCAN DFPT Γ-point phonons, permittivity and Born charges with their ground state (12 atoms, 4×4×4 k-mesh, 6×6×6 k-mesh for the density and further k-points of its own for the field's response): 2.6 min on 16 vCPUs (AMD EPYC).", "pydefect, finite-size charge corrections, 10 runs: 2 to 3 s each on 4 vCPUs (AMD EPYC), summing to 22 s.", "Its runs, timed or not, include those on the perfect crystal, and any on an element, but not those behind its hull of competing phases."]}}